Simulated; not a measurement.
{"subject": "Diffusion of one Ta adatom on Ir(111) under 3% of biaxial tension", "series": ["Adatoms on Ir(111) under 3% of biaxial tension, in which the adatom changes", "Ta adatoms on Ir(111), under strain, in which the biaxial strain changes"], "substrate": "The cell has Ir₆₄ and one adatom, in 11.17 × 11.17 Å at 60°, and is 22.1 Å high. It was cut from the fcc crystal (a = 3.834 Å in r²SCAN+rVV10), with close-packed rows along x, and its lowest 32 atoms are held. The clean slab was relaxed in each semilocal method, also from one random shake, which found nothing lower by over 0.02 eV. No other reconstruction was tried, whatever the real face does.", "method": {"r²SCAN+rVV10": "Plane-wave PAW in the DFT code, with a cutoff of 570 eV (the middle of a smooth one), 3 × 3 k-points centred on Γ, Gaussian smearing of 0.15 eV extrapolated to zero, and a dipole correction. Sites and saddles were run without spin, unless a test of each found a lower magnetic state. Each site and saddle is converged to 0.03 eV/Å on DFT's own forces, and each saddle's DFT curvature along its path is negative or nearly zero, unless a doubt says otherwise. Forces had an SCF tolerance of 1e-6 eV an atom, which is looser than the default. Each energy had the default, and the program's search for lower electronic states.", "PBEsol": "Converged in the same way at its own lattice constant (-0.1%), with a cutoff of 420 eV. Its points began at r²SCAN+rVV10's, and it had no search of its own for other sites or paths.", "RPBE": "Converged in the same way at its own lattice constant (+1.4%), with a cutoff of 420 eV. Its points began at r²SCAN+rVV10's, and it had no search of its own for other sites or paths.", "search": "The learned potential PET-MAD-S v1.6.0 and then PET-OMAD-S v1.0.0, corrected to this case's 12 r²SCAN+rVV10 points, proposed the structures. From 6 unlike places it found 2 sites and traced 2 paths between sites, and 4 exchanges with one surface atom, of which DFT followed the lowest if it came within about 0.6 eV of the hops. Every energy here is DFT's, but which sites a saddle joins, and the stability of each point in other directions, rest on that corrected potential. An exchange that DFT didn't follow can still end far below the adatom's lowest site.", "left_out": "The energies have no zero-point or thermal part, and no spin–orbit coupling. The cell is neutral, and the surface has no defects but those named."}, "known_errors": ["No measurement on a strained, capped, alloyed or partly covered metal was compared. Against 87 measured barriers on flat faces, mostly of metals, r²SCAN+rVV10's median error is 26% (0.08 eV), more often too high than too low, which misses our mark of 20%. Between cases that share an adatom or a substrate and differ by over 0.1 eV, it has the right order in 169 of 186 pairs, with a mean error of 47% of the mean difference. The measurements have errors too, and those of different laboratories sometimes differ severalfold. On the 67 that all three have, the median errors are 25% in r²SCAN+rVV10, 26% in PBEsol and 19% in RPBE.", "Against 26 measured adsorption energies of metal atoms, nearly all on metals, r²SCAN+rVV10's median error is 26% (0.53 eV; always guessing the measured median gives 15%), and it binds too strongly in 21. That misses our mark of 10%.", "A harder search from other starts, begun on another potential, was made for 24 random cases of this sort. It changed none of 31 barriers by over 0.03 eV, and 2 more had a value in only one of the searches. Rearranged structures are only met by chance, and it met one over 0.1 eV below the usual search's lowest in 1 of those cases. In one its lowest site was 1.6 eV (20%) higher.", "In 15 random cases on flat metals, two more layers with a finer k-mesh and more vacuum changed barriers by a mean of 0.01 eV (2% of their mean size) and at most 0.03 eV, and adsorption energies by a mean of 0.04 eV (1% or less of their mean size) and at most 0.14 eV. In 1 case the larger cell gave no barrier. In one more the two cells' lowest sites were unlike structures, 2.8 eV apart.", "In 11 random cases on flat metals, a wider cell changed barriers by a mean of 0.01 eV (3% of their mean size) and at most 0.07 eV, and adsorption energies by a mean of 0.04 eV (1% of their mean size) and at most 0.11 eV. In one more the two cells' lowest sites were unlike structures, 1.1 eV apart."], "meanings": "An adsorption energy is from the clean slab and the free atom, and is negative where the atom binds. A barrier for hopping is the highest saddle on the lowest route that was found from the adatom's lowest site to a copy of it, less that site's energy. A structure counts as rearranged, and not as a site, if an atom of the slab has left its place, or if the adatom lies over 2 Å below where it would touch the slab from above (by covalent radii).", "doubts": ["Some of these results are doubtful; see the notes after them."], "energies_eV": {"barrier for hopping, in the easiest direction": {"r²SCAN+rVV10": 0.593, "PBEsol": 0.596, "RPBE": 0.562}, "adsorption energy": {"r²SCAN+rVV10": -8.85, "PBEsol": -9.285, "RPBE": -7.919}}, "agreement_between_methods": ["The barrier for hopping spans 0.034 eV among these 3 methods, or 6% of their mean size.", "The adsorption energy spans 1.366 eV among these 3 methods, or 16% of their mean size.", "They agree on the sign of each energy that more than one of them gives."], "rates_per_second": {"about": "At 25, 100, 250 and 400 °C, for crossing one copy of that saddle from the site that its barrier counts from, by transition-state theory with no tunnelling or recrossing. Every method takes r²SCAN+rVV10's prefactors, which treat the adatom alone, on a held slab, as a quantum harmonic oscillator. The prefactors haven't been checked against measurements, and an error of 0.1 eV in a barrier changes a rate 49-fold at 25 °C and 5.6-fold at 400 °C.", "hopping, in the easiest direction": {"prefactor": "2.5e12, 2.5e12, 2.5e12, 2.5e12 (from vibrations of 3.2, 3.3 and 5.9 THz at the site, and 4.2 and 5.8 THz across the saddle)", "r²SCAN+rVV10": "2.4e2, 2.5e4, 4.9e6, 9.2e7", "PBEsol": "2.1e2, 2.3e4, 4.6e6, 8.7e7", "RPBE": "8.0e2, 6.5e4, 9.7e6, 1.6e8", "fastest_over_slowest": "3.8, 2.9, 2.1, 1.8"}}, "routes_in_r²SCAN+rVV10": {"barrier for hopping, in the easiest direction": "Routes of this height span the whole plane. On the corrected potential one of them has 2 moves, of 1.6 and 1.6 Å, and advances by (1.4, -2.4) Å."}, "sites_and_saddles_in_r²SCAN+rVV10": {"lowest site": {"place": "an hcp hollow (above an atom of the second layer)", "nearest_neighbours_A": "3 Ir at 2.39", "height_over_the_clean_slab's_outermost_atom_A": 1.67, "most_displaced_atom_of_the_slab": "Ir, by 0.19 Å", "adatom's_Bader_charge_e": 1.25, "adatom's_Hirshfeld_moment_muB": 0.0, "change_in_the_work_function_eV": -1.02, "atoms_around_the_adatom_A": "Ta 0.00 0.00 0.00; Ir -1.55 0.89 -1.59; Ir 1.55 0.89 -1.59; Ir 0.00 -1.79 -1.59; Ir 0.00 3.26 -1.66; Ir 2.82 -1.63 -1.66; Ir -2.82 -1.63 -1.66; Ir 0.00 0.00 -3.78"}, "saddle of the hop": {"energy_over_the_lowest_site_eV": 0.593, "place": "a bridge", "nearest_neighbours_A": "2 Ir at 2.32, 1 Ir at 2.71", "height_over_the_clean_slab's_outermost_atom_A": 1.66, "most_displaced_atom_of_the_slab": "Ir, by 0.26 Å", "adatom's_Bader_charge_e": 1.24, "adatom's_Hirshfeld_moment_muB": 0.0, "change_in_the_work_function_eV": -1.0, "adatom's_rough_share_of_the_motion_along_the_path": 0.88, "atoms_around_the_adatom_A": "Ta 0.00 0.00 0.00; Ir 1.65 -0.10 -1.63; Ir -1.65 -0.10 -1.63; Ir 0.00 2.25 -1.51; Ir 0.00 -2.54 -1.58; Ir 0.00 -0.92 -3.77; Ir -2.85 2.32 -1.65; Ir 2.85 2.32 -1.65; Ir -2.82 -2.58 -1.66; Ir 2.82 -2.58 -1.66"}, "other site 1": {"energy_over_the_lowest_site_eV": 0.343, "place": "an fcc hollow (above no atom of the second layer)", "nearest_neighbours_A": "3 Ir at 2.39", "height_over_the_clean_slab's_outermost_atom_A": 1.72, "most_displaced_atom_of_the_slab": "Ir, by 0.19 Å", "adatom's_Bader_charge_e": 1.24, "adatom's_Hirshfeld_moment_muB": 0.0, "change_in_the_work_function_eV": -1.01, "atoms_around_the_adatom_A": "Ta 0.00 0.00 0.00; Ir -1.53 -0.88 -1.61; Ir 0.00 1.76 -1.61; Ir 1.53 -0.88 -1.61; Ir -2.84 1.64 -1.70; Ir 0.00 -3.28 -1.70; Ir 2.84 1.64 -1.70; Ir 0.00 -1.59 -3.84; Ir 1.38 0.80 -3.84; Ir -1.38 0.80 -3.84"}}, "clean_surface": {"work_function_eV": {"r²SCAN+rVV10": 5.58, "PBEsol": 5.58, "RPBE": 5.31}, "top_layer's_d_band_centre_from_the_Fermi_level_eV": {"r²SCAN+rVV10": {"Ir": -2.11}}}, "free_atom": {"moment_muB": {"r²SCAN+rVV10": 3.0, "PBEsol": 3.0, "RPBE": 3.0}}, "notes_on_the_results": {"doubts": ["For the other site 1 and clean slab, the program warned in r²SCAN+rVV10 that it couldn't rule out a lower magnetic state."]}, "run_times": ["r²SCAN+rVV10 relaxation of a bulk metal in the DFT code (1 atoms): 12 s on 8 vCPUs (AMD EPYC).", "r²SCAN+rVV10 relaxation of a clean slab (64 atoms): 1,536 s on 16 vCPUs (AMD EPYC).", "search for sites and paths on the learned potential PET-MAD-S v1.6.0 (65 atoms): 147 s on 8 vCPUs (Intel Xeon).", "r²SCAN+rVV10 single points that steer the search in the DFT code, 2 runs (65 atoms): 17 to 18 s each on one H100.", "search for sites and paths on the learned potential PET-OMAD-S v1.0.0, corrected to the DFT points so far, 2 runs (65 atoms): 95 to 104 s each on 8 vCPUs (AMD EPYC).", "r²SCAN+rVV10 points that settle a minimum, and its search for lower states, in the DFT code, 2 runs (65 atoms): 80 to 82 s each on one H100.", "r²SCAN+rVV10 points that settle a saddle, and its search for lower states, in the DFT code (65 atoms): 81 s on one H100.", "r²SCAN+rVV10 single point of a clean slab, with the search for lower states, in the DFT code (64 atoms): 1,918 s on 16 vCPUs (AMD EPYC).", "r²SCAN+rVV10 states of a free atom in the DFT code (1 atoms): 64 s on 8 vCPUs (AMD EPYC).", "r²SCAN+rVV10 single points for the adatom's vibrations in the DFT code, 2 runs (65 atoms): 26 to 27 s each on one H100.", "PBEsol relaxation of a bulk metal in the DFT code (1 atoms): 8 s on 8 vCPUs (AMD EPYC).", "PBEsol relaxation of a clean slab, 2 runs (64 atoms): 31 to 335 s each on 16 vCPUs (AMD EPYC).", "PBEsol single point of a clean slab, with the search for lower states, in the DFT code (64 atoms): 379 s on 16 vCPUs (AMD EPYC).", "PBEsol states of a free atom in the DFT code (1 atoms): 16 s on 8 vCPUs (AMD EPYC).", "PBEsol points that settle a minimum, and its search for lower states, in the DFT code (65 atoms): 25 s on one H100.", "PBEsol points that settle a saddle, and its search for lower states, in the DFT code (65 atoms): 36 s on one H100.", "RPBE relaxation of a bulk metal in the DFT code (1 atoms): 9 s on 8 vCPUs (AMD EPYC).", "RPBE relaxation of a clean slab, 2 runs (64 atoms): 33 to 1,202 s each on 16 vCPUs (AMD EPYC, Intel Xeon).", "RPBE single point of a clean slab, with the search for lower states, in the DFT code (64 atoms): 307 s on 16 vCPUs (AMD EPYC).", "RPBE states of a free atom in the DFT code (1 atoms): 17 s on 8 vCPUs (AMD EPYC).", "RPBE points that settle a minimum, and its search for lower states, in the DFT code (65 atoms): 28 s on one H100.", "RPBE points that settle a saddle, and its search for lower states, in the DFT code (65 atoms): 29 s on one H100."]}